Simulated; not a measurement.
{"formula": "BaCoF4", "space_group": "Cc", "property": "surface energy and band edges", "of": {"face": "(0 2 1)", "terminations": ["CoF, with F at 0.52 Å beneath it as cut", "F, with Co at 0.12 Å, F at 0.25 Å and F at 0.35 Å beneath it as cut"]}, "method": {"name": "r²SCAN+U (U = 2.3 eV on Co) on a slab", "program": "dft"}, "notes": ["The slab's two sides differ, so its energy and stress are their means, and any pair of numbers is in the order of the terminations.", "With a U, the d or f electrons at a face may have several states, and no other was sought.", "The slab is bare and stoichiometric. A learned potential (PET-OMat) chose its cut.", "The remaining notes are on the crystal's structure and ground state.", "In our tests on five chlorides and bromides, the gap in r²SCAN with a U was up to 1.5 eV too narrow. We have tested no fluoride, whose gap may be several eV too narrow.", "r²SCAN+U can choose the wrong magnetic order, or give one to a crystal that really has none.", "With a U, an order of the d orbitals can distort a crystal far more than it really does."], "caution": "Some of these results are doubtful; see the notes after them.", "structure": {"cell": {"a": 4.2, "b": 14.545, "c": 5.871, "beta": 90.08}, "sites": [["Ba", "4a", 0, 0.1463, 0], ["Co", "4a", 0.0032, 0.412, 0.9578], ["F", "4a", 0.0001, 0.3335, 0.2349], ["F", "4a", 0.0028, 0.0781, 0.4493], ["F", "4a", 0.0071, 0.4714, 0.6397], ["F", "4a", 0.4976, 0.2004, 0.2588]], "relaxed_in": "r²SCAN+U (U = 2.3 eV on Co)", "starting_structure": "a measured one from the Crystallography Open Database", "slab": {"atoms": 120, "thickness_A": 22.8, "surface_cell": {"a": 8.4, "b": 9.58, "gamma": 102.6}}}, "values": {"mean_surface_energy_J_per_m2": null, "ionisation_energy_eV": null, "electron_affinity_eV": null}, "ground_state": {"method": "r²SCAN+U", "program": "dft", "energy_above_hull_meV_per_atom": 2, "magnetic_order": "antiferromagnetic"}, "notes_on_the_results": {"notes": ["As cut, the slab has an electric field inside, from a polar cut or from charge that passes between its sides, and it wasn't relaxed. Another termination of this face needn't have one. Such a field tilts a slab's levels, and makes its energy depend on its thickness. So its figures are unreliable, and none is given as a value.", "The cut breaks 7.6 Ba–F (2.64 to 3.05 Å) and 7.6 Co–F (1.99 to 2.06 Å) bonds per nm², besides 2.5 Ba–F (3.38 Å) contacts, for the two new faces together.", "The remaining notes are on the crystal's structure and ground state.", "The crystal's structure is within 0.1 Å of space group Cmc2_1.", "The crystal's relaxation began in space group Cmc2_1 with 12 atoms in the primitive cell, and didn't keep that symmetry."], "on_the_method": {"known_error": "None applies, since it gives no value."}}, "run_times": {"this_property": ["The learned potential PET-OMat, first guess at the structure, which DFT may not use (24 atoms): 12 s on 4 vCPUs (AMD EPYC).", "The learned potential PET-OMat, screening and relaxations of candidate slabs, 5 runs: from 8 s (at most 96 atoms) to 9.8 min (at most 96 atoms, 12 faces) on 16 vCPUs (AMD EPYC), summing to 15 min.", "r²SCAN+U single point, 19 runs (spin-polarised): from 21 s (24 atoms, 48 k-points) to 40 min (192 atoms, 4 k-points, cell with vacuum) on 16 vCPUs, summing to 90 min.", "r²SCAN+U single point, 2 runs (spin-polarised, cell with vacuum): 24 min (192 atoms, 4 k-points) and 25 min (120 atoms, 42 k-points) on 32 vCPUs (AMD EPYC).", "r²SCAN+U relaxation in a fixed cell, 9 runs (spin-polarised): from 51 s (24 atoms, 36 k-points, 5 steps) to 30 min (120 atoms, 3 k-points, cell with vacuum, 9 steps) on 16 vCPUs (AMD EPYC), summing to 69 min.", "r²SCAN+U relaxation in a fixed cell (192 atoms, 3 k-points, spin-polarised, cell with vacuum, 6 steps): 9.2 min on 32 vCPUs (AMD EPYC).", "r²SCAN+U single point with band energies, 5 runs (spin-polarised): from 12 s (24 atoms, 24 k-points, bands at 1 k-point) to 22 min (192 atoms, 4 k-points, bands at 14 k-points, cell with vacuum) on 16 vCPUs (AMD EPYC), summing to 33 min.", "HSE06 single point with band energies (24 atoms, 18 k-points, bands at 3 k-points, spin-polarised): 98 s on 16 vCPUs (AMD EPYC).", "HSE06 single point, 2 runs (48 atoms, 6 k-points, spin-polarised, cell with vacuum): 2.4 to 2.5 h each on 16 vCPUs (AMD EPYC).", "HSE06 single point, out of memory (120 atoms, 3 k-points, spin-polarised, cell with vacuum): 28 s on 16 vCPUs (AMD EPYC).", "Together these used 165 vCPU-hours.", "These runs were for 5 cuts of its faces together."]}}